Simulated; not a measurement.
{"formula": "RuZnSn", "space_group": "I4/mmm", "property": "relaxed structure and formation energy", "method": {"name": "r²SCAN", "program": "dft", "known_error": "On alloys and other crystals with few anions or none in our tests, it missed measured formation enthalpies by 0.05 eV per atom and volumes by 1.5% on average. Its competing phases and elements may have used any of our builds. Put on one zero, their energies agreed within 0.13 meV per atom in nine of ten, but about one magnetic run in fifty ended in another state."}, "notes": ["A learned potential took the relaxation's first steps, and DFT finished it. No distortion of lower symmetry was looked for, except any that an order of spins or orbitals brings, so the crystal may be unstable against one.", "The values with spin–orbit coupling rest on a further run, with no atom moved and the spins started along c. All the others leave it out.", "The hull is built from a list of measured and predicted phases of these elements, in the same method. Most of those were relaxed by a learned potential and then loosely by DFT, which in a few left the potential's cell as it was.", "In our tests the cohesive energies of 22 transition metals missed by 0.4 eV per atom on average, and a compound carries its elements' errors in proportion.", "The states at the Fermi level are averaged over about 0.1 eV.", "The formation energy is relative to hcp Ru, hcp Zn and grey Sn.", "Our list of phases has no other structure of this formula, so none was compared.", "r²SCAN puts grey tin, the reference for Sn, about 0.1 eV per atom too far below white tin, the metal (against the real difference in Mehl et al., arXiv:2010.07168). So a metal's formation energy can be about 0.1 eV too high for each Sn atom, as our fit to measured intermetallics also finds, with a wide scatter. That changes its energy above the hull only where elemental Sn is a competing phase.", "The magnetic orders were compared without spin–orbit coupling, which is strong on Ru, and can change which is lowest."], "caution": "Some of these results are doubtful; see the notes after them.", "structure": {"cell": {"a": 3.705, "c": 14.558}, "sites": [["Ru", "4e", 0, 0, 0.1222], ["Zn", "4c", 0, 0.5, 0], ["Sn", "4e", 0, 0, 0.3137]], "relaxed_in": "r²SCAN", "before_relaxation": {"source": "a calculated one from the Alexandria database", "space_group": "I4/mmm", "cell": {"a": 3.733, "c": 14.734}, "sites": [["Ru", "4e", 0, 0, 0.1228], ["Zn", "4c", 0, 0.5, 0], ["Sn", "4e", 0, 0, 0.3135]]}}, "values": {"formation_energy_eV_per_atom": -0.111, "energy_above_hull_meV_per_atom": 61, "cohesive_energy_eV_per_atom": 3.79, "band_gap_eV": 0.0, "states_at_fermi_level_per_eV_per_atom": 0.56, "unenhanced_sommerfeld_coefficient_mJ_per_K2_per_mol_of_atoms": 1.33, "density_g_per_cm3": 9.48, "volume_Å3_per_atom": 16.66, "magnetic_order": "antiferromagnetic", "kind_of_order_is_decided_in_this_method": false, "net_moment_μB_per_formula_unit": 0.0, "formation_energy_with_spin_orbit_eV_per_atom": -0.108, "band_gap_with_spin_orbit_eV": 0.0, "states_at_fermi_level_with_spin_orbit_per_eV_per_atom": 0.57, "dimensions_of_bonding": 3, "is_polar": false, "nearest_neighbours_Å": {"Ru–Zn": 2.57, "Ru–Sn": 2.78}, "neighbours": {"Ru": "4 Zn at 2.57 Å and 5 Sn (4 at 2.78 and 1 at 2.79 Å)", "Zn": "4 Ru at 2.57 Å, 4 Zn at 2.62 Å and 4 Sn at 3.28 Å", "Sn": "5 Ru (4 at 2.78 and 1 at 2.79 Å), 4 Sn at 3.21 Å and 4 Zn at 3.28 Å"}, "shortest_distances_of_other_pairs_Å": {"Ru–Ru": 3.56}, "lowest_mixture_of_other_formulas": [{"formula": "Ru2Zn3Sn2", "space_group": "Pnma", "share_of_atoms": 0.778, "formation_energy_eV_per_atom": -0.186, "structure_is_from": "the Materials Project"}, {"formula": "Ru2Sn3", "space_group": "P-4c2", "share_of_atoms": 0.185, "formation_energy_eV_per_atom": -0.151, "structure_is_from": "the Materials Project"}, {"formula": "Ru", "share_of_atoms": 0.037}], "energy_above_that_mixture_meV_per_atom": 61}, "notes_on_the_results": {"notes": ["In a separate calculation of its elastic constants at 0 K, a strain lowered the structure's energy, so it came out mechanically unstable. These values are for it undistorted.", "The magnetic order is undecided, since the lowest states are too close to rank with confidence. Only some starts reach its moments, and DFT often gives such a metal moments that the real one lacks, so this one's may not be real."]}, "run_times": {"relaxation_and_ground_state": ["The learned potential PET-MAD, first guess at the structure, which DFT may not use (6 atoms): 14 s on 4 vCPUs (AMD EPYC).", "r²SCAN single point, 14 runs: from 7 s (6 atoms, 392 k-points, light settings) to 22 s (6 atoms, 400 k-points, spin-polarised, light settings) on 4 vCPUs (AMD EPYC), summing to 3.1 min.", "r²SCAN single point, 3 runs (12 atoms, spin-polarised): from 14 s (512 k-points) to 17 s (288 k-points, light settings) on 16 vCPUs (AMD EPYC), summing to 46 s.", "r²SCAN relaxation, 3 runs (spin-polarised, 5 steps): from 10 s (6 atoms, 400 k-points) to 21 s (12 atoms, 512 k-points) on 16 vCPUs (AMD EPYC), summing to 43 s.", "r²SCAN single point with band energies (12 atoms, 512 k-points, bands at 123 k-points, spin-polarised): 24 s on 16 vCPUs (AMD EPYC).", "r²SCAN single point with density of states (12 atoms, 98 k-points, 784-point k-mesh for the density of states, spin-polarised): 17 s on 16 vCPUs (AMD EPYC).", "r²SCAN+SOC single point with density of states (12 atoms, 98 k-points, 784-point k-mesh for the density of states): 38 s on 16 vCPUs (AMD EPYC).", "Together these used 58 vCPU-minutes."]}}